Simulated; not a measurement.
{"formula": "HgCdO2", "space_group": "C2/m", "property": "vacancy", "of": {"defect": "Cd vacancy", "charge": 0}, "method": {"name": "r²SCAN supercell, relaxed in a fixed cell", "program": "dft", "known_error": "In 25 pure metals the vacancy's energy was 0.3 eV from the measured one on average and up to 1.1 eV off, and five vacancies other than O's in compounds with a gap were 0.2 to 1.1 eV too low; no alloy or metallic compound was checked, and of magnetic compounds only two oxides, whose O vacancies were 0.3 and 0.9 eV too high."}, "notes": ["It is in a supercell of 64 atoms that repeats every 10.5 Å.", "In the compound the chemical potential of Cd is at most its element's, and wherever it is lower, the vacancy costs less by as much.", "Only the neutral defect was calculated, though in a crystal with a gap a charged one may cost less.", "The values leave out spin–orbit coupling.", "The remaining notes are on the crystal's structure and ground state.", "The gap of an oxide of Zn, Cd, In or tetravalent Sn in r²SCAN is often half the real one."], "caution": "Some of these results are doubtful; see the notes after them.", "values": {"formation_energy_with_its_atom_put_in_its_element_eV": 5.81, "the_same_with_no_atom_moved_eV": 6.51, "element_as": "hcp Cd (space group P6_3/mmc)", "change_of_net_moment_muB": 1.9}, "structure": {"cell": {"a": 6.036, "b": 3.473, "c": 6.241, "beta": 99.71}, "sites": [["Hg", "2a", 0, 0, 0], ["Cd", "2d", 0, 0.5, 0.5], ["O", "4i", 0.1336, 0, 0.3123]], "relaxed_in": "r²SCAN", "starting_structure": "a calculated one from the Materials Project"}, "ground_state": {"method": "r²SCAN", "program": "dft", "energy_above_hull_meV_per_atom": 0, "magnetic_order": "none"}, "notes_on_the_results": {"notes": ["Relaxing moves the nearest atoms: 6 O by 0.17 to 0.38 Å outwards.", "The crystal's gap in r²SCAN is 0.97 eV, and the vacancy leaves 2.0 holes in the valence band or near it. Electrons or holes crowd the band of so small a cell, and an estimate of that, 0.04 eV, has been taken off the energy.", "Many real oxides, nitrides and halides trap a hole on one or two anions beside a cation's vacancy, and a functional without exact exchange tends to spread it. So such a vacancy's empty levels may lie much deeper in the gap, and nothing here shows that it is a shallow acceptor.", "A learned potential (PET-OMat) gave DFT its first guess, and found no other low minimum by pushing the atoms around this vacancy. From the undistorted crystal, DFT reached the same energy. Four further starting structures for DFT had a new bond between two of the vacancy's anions. Those gave no clearly lower form. Also relaxed: the same site from a starting structure with bonded anions, 0.64 eV higher (its largest move is O's 1.96 Å and its shortest new contact is O–O at 1.47 Å); the same site from a starting structure with bonded anions, 1.05 eV higher (its largest move is O's 0.82 Å and its shortest new contact is O–O at 1.49 Å)."]}, "run_times": {"this_property": ["The learned potential PET-OMat, relaxations of a supercell with a vacancy (63 atoms, 1 defect position): 60 s on 16 vCPUs (AMD EPYC).", "r²SCAN relaxation in a fixed cell, 9 runs (12 k-points): from 26 s (63 atoms, 5 steps) to 3.1 min (63 atoms, 15 steps) on 16 vCPUs (AMD EPYC), summing to 9.7 min.", "r²SCAN single point, 14 runs (63 atoms, spin-polarised): from 33 s to 88 s (both of those: 12 k-points) on 16 vCPUs (AMD EPYC), summing to 14 min.", "r²SCAN single point, 2 runs (4 atoms): 4 s (576 k-points) and 10 s (192 k-points) on 4 vCPUs.", "Together these used 6.6 vCPU-hours.", "Its runs, timed or not, include those on the perfect crystal, but not any shared ones behind its element's energy."]}}